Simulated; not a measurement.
{"formula": "Ag3Hf2F14", "space_group": "P-1", "property": "effective masses", "method": {"name": "r²SCAN without spin–orbit coupling or phonons, as the bare bands' conductivity masses, averaged over each edge's carriers at 300 K", "program": "The DFT code and BoltzTraP2 26.3.1", "known_error": "We have no test on magnets or on bands as narrow as its electrons' and holes', whose masses depend strongly on the functional, and whose real carriers often hop as small polarons."}, "notes": ["A carrier's mass is the harmonic mean over directions.", "The distance to the next band is the least at one k-point, among the states within 0.1 eV of the edge.", "The moments are held in their order, which a real crystal may have lost at 300 K. Another order, even of nearly the same energy, can halve or double a heavy mass.", "The remaining notes are on the crystal's structure and ground state.", "r²SCAN can choose the wrong magnetic order, or give one to a crystal that really has none."], "caution": "Some of these results are doubtful; see the notes after them.", "structure": {"cell": {"a": 5.635, "b": 5.688, "c": 9.214, "alpha": 87.82, "beta": 88.52, "gamma": 71.94}, "sites": [["Ag", "1a", 0, 0, 0], ["Ag", "2i", 0.1835, 0.1924, 0.6077], ["Hf", "2i", 0.4052, 0.4063, 0.2138], ["F", "1b", 0, 0, 0.5], ["F", "1e", 0.5, 0.5, 0], ["F", "2i", 0.157, 0.2852, 0.1264], ["F", "2i", 0.1591, 0.5097, 0.3899], ["F", "2i", 0.1722, 0.7639, 0.1728], ["F", "2i", 0.31, 0.8965, 0.8573], ["F", "2i", 0.3582, 0.4214, 0.712], ["F", "2i", 0.4966, 0.8599, 0.6184]], "relaxed_in": "r²SCAN", "starting_structure": "a measured one from the Crystallography Open Database"}, "values": {"electron_mass_mₑ": 4.5, "electron_masses_by_direction_mₑ": {"at 36° from the normal to the bc plane": 1.8, "at 36° from b": 12, "normal to the ab plane": 44}, "electron_density_of_states_mass_mₑ": 6.1, "effective_density_of_conduction_states_at_300_K_per_cm3": 3.8e+20, "distance_to_the_next_conduction_band_of_its_spin_eV": 0.07, "hole_mass_mₑ": 8.4, "hole_masses_by_direction_mₑ": {"at 45° from b": 5.3, "at 25° from the normal to the bc plane": 8.1, "at 40° from the normal to the ab plane": 22}, "hole_density_of_states_mass_mₑ": 5.9, "effective_density_of_valence_states_at_300_K_per_cm3": 3.6e+20, "distance_to_the_next_valence_band_of_its_spin_eV": 0.0}, "ground_state": {"method": "r²SCAN", "program": "dft", "energy_above_hull_meV_per_atom": 25, "magnetic_order": "antiferromagnetic"}, "notes_on_the_results": {"notes": ["The gap of these bands, 1.00 eV, is well under HSE06's, 2.89, so their edges may be other states than the real ones, or have other shapes.", "The magnetic cell is twice as large as the crystal's primitive cell. That folds the bands, so the next band can be the same one, brought from another wavevector.", "The remaining notes are on the crystal's structure and ground state.", "The crystal's relaxation began in space group C2/m with 19 atoms in the primitive cell, and didn't keep that symmetry.", "Without a U, the gap in r²SCAN of a compound with moments on an open d shell can be several times too narrow."]}, "run_times": {"this_property": ["r²SCAN single point with band energies, 9 runs (38 atoms, 96 k-points, spin-polarised): from 44 s (bands at 1 k-point) to 2.1 min (bands at 222 k-points) on 16 vCPUs (AMD EPYC), summing to 16 min.", "BoltzTraP2, band interpolation and Boltzmann transport (38 atoms, 16 bands, 533 irreducible k-points): 7 s on 4 vCPUs (AMD EPYC).", "Together these used 4.2 vCPU-hours."]}}